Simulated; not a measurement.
{"formula": "C14H16N2OPd", "space_group": "P-1", "property": "spin–orbit splittings at the band edges", "method": {"name": "r²SCAN with spin–orbit coupling", "program": "dft", "known_error": "In our tests on 11 semiconductors with no atom heavier than tellurium, r²SCAN's split-off energies were typically 5% under the measured ones (in Carrier and Wei, arXiv:cond-mat/0403409), while its gaps are usually too narrow, and its spin splittings have had only one test against measurement (Sakano et al., arXiv:1205.3005)."}, "notes": ["The bands, and so the gap, were made self-consistent with spin–orbit coupling, with no atom moved.", "The crystal has an inversion, which with time reversal keeps every level twofold, so no band's spins are split.", "Coordinates of k are in the reciprocal axes of the conventional cell.", "The remaining notes are on the crystal's structure and ground state.", "In a crystal of molecules, the gap in r²SCAN+rVV10 was typically 35 to 45% narrower than by G₀W₀ in our tests."], "structure": {"cell": {"a": 7.501, "b": 9.011, "c": 9.397, "alpha": 82.63, "beta": 81.54, "gamma": 80.44}, "sites": [["N", "2i", 0.137, 0.0583, 0.3199], ["N", "2i", 0.3139, 0.8583, 0.5037], ["H", "2i", 0.0178, 0.5213, 0.6218], ["H", "2i", -0.0094, 0.8606, 0.1325], ["H", "2i", 0.0283, 0.107, 0.1271], ["H", "2i", 0.0724, 0.6205, 0.844], ["H", "2i", 0.145, 0.302, 0.5611], ["H", "2i", 0.1654, 0.7183, 0.0668], ["H", "2i", 0.1961, 0.9115, 0.0323], ["H", "2i", 0.2826, 0.1557, 0.6948], ["H", "2i", 0.3107, 0.2666, 0.9349], ["H", "2i", 0.2814, 0.5566, 0.2179], ["H", "2i", 0.3347, 0.4529, 0.9575], ["H", "2i", 0.3259, 0.5436, 0.4041], ["H", "2i", 0.4517, 0.9592, 0.8552], ["H", "2i", 0.4382, 0.6409, 0.5556], ["H", "2i", 0.5229, 0.3066, 0.9744], ["H", "2i", 0.4689, 0.3058, 0.2166], ["Pd", "2i", 0.2357, 0.8284, 0.3025], ["C", "2i", -0.0036, 0.3062, 0.2382], ["C", "2i", 0.0272, 0.3608, 0.3625], ["C", "2i", 0.0525, 0.1544, 0.2215], ["C", "2i", 0.114, 0.2621, 0.4652], ["C", "2i", 0.1388, 0.8268, 0.1125], ["C", "2i", 0.1695, 0.111, 0.4407], ["C", "2i", 0.2678, 0.0009, 0.5419], ["C", "2i", 0.3148, 0.0399, 0.6688], ["C", "2i", 0.3476, 0.6018, 0.2951], ["C", "2i", 0.4068, 0.348, 0.9156], ["C", "2i", 0.4102, 0.9299, 0.7579], ["C", "2i", 0.404, 0.7528, 0.5909], ["C", "2i", 0.4546, 0.7838, 0.7188], ["C", "2i", 0.4635, 0.3814, 0.7545], ["O", "2i", 0.3448, 0.3946, 0.6723]], "relaxed_in": "r²SCAN+rVV10", "starting_structure": "a measured one from the Crystallography Open Database"}, "values": {"r²SCAN_gap_without_the_coupling_eV": 2.04, "r²SCAN_gap_with_the_coupling_eV": 2.0, "valence_top_at": "zone-boundary point k = (0.5, 0, 0.5)", "conduction_bottom_at": "zone-boundary point k = (0.5, 0, 0)", "valence_spin_splitting_meV": 0, "valence_spin_splitting_coefficient_α_eV_Å": 0, "conduction_spin_splitting_meV": 0, "conduction_spin_splitting_coefficient_α_eV_Å": 0}, "ground_state": {"method": "r²SCAN+rVV10", "program": "dft", "energy_above_hull_meV_per_atom": 189, "magnetic_order": "none"}, "notes_on_the_results": {"notes": ["Without the coupling, neither edge is a threefold level that lies clear of the other bands, so no split-off energy is given."]}, "run_times": {"this_property": ["r²SCAN single point, 2 runs (68 atoms): 17 s (3×3×3 k-mesh) and 31 s (64 k-points) on 16 vCPUs (Intel Xeon).", "r²SCAN single point with band energies, 3 runs (68 atoms, 3×3×3 k-mesh): from 23 s (bands at 15 k-points) to 49 s (bands at 76 k-points) on 16 vCPUs (Intel Xeon), summing to 1.9 min.", "r²SCAN+SOC single point with band energies (68 atoms, 3×3×3 k-mesh, with a search for the band edges over many further k-points): 53 s on 16 vCPUs (Intel Xeon).", "Together these used 57 vCPU-minutes."]}}